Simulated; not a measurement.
{"series": "A radical breaks one of a surface atom's bonds (the etchant: F; the surface: Si(100)-(2×1), with one F on each dimer atom; the site: 1; the atom's end groups at first: F; the atom that the radical attacks: the reacting one; the atom's replaced neighbours: 1 Ge; the kind of bond: one to the solid; the earlier steps' gas: F₂)", "what_changes": "the number of earlier steps on that atom, and where an atom has unlike bonds the one that breaks", "about": "These values are gathered from the members' own records, and the series may have further members that aren't given here. A pair of members is compared in the methods that have both. The methods disagree on it if two put it in opposite orders, each by more than any stated margin, and it's otherwise too close to tell if one is within that margin. Signs are counted likewise. A percentage is null where the mean size is within the margin. Agreement between methods doesn't show that they're right.", "quantities": [{"quantity": "the largest rise on the whole way from the reactants to the products, any desorption included, in eV", "methods_and_checks": [{"for": ["0, (*Ge)(*Si)(*SiF)SiF, bond to *Ge (a back bond)", "1, (*Ge)(*Si)SiF₂, bond to *Ge (a back bond)", "1, (*Ge)(*Si)SiF₂, bond to *Si (a back bond)"], "about": "Plane-wave PAW DFT on slabs in the DFT code, with no zero-point terms. A learned potential proposed the structures, r²SCAN+rVV10 converged them, and any other method is a single point on those. For five abstractions of H from silanes and germane by H or Br atoms in the gas, whose measured activation energies are 0.03 to 0.22 eV, r²SCAN+rVV10 and HSE06-D3(BJ) gave no barrier, and CCSD(T) on r²SCAN+rVV10's paths was 67% too low, so all missed our mark. The highest step of one atom's removal didn't predict the measured activation energies of eight whole etches of Si and SiO₂, and missed our mark. Three of those, all by halogens or their atoms, had a stage for which no path to a stable product was found, and the other five were off by 0.8 eV on average (about 80%). RPBE has no dispersion term, so can put a state that dispersion binds, as it does a large adsorbed molecule, far too high. The methods' agreement is therefore also counted without it. A value “on a cluster” is a hybrid's on the slab, corrected to the named method on a cluster that is cut from it, and so isn't independent of that hybrid's."}, {"for": ["0, (*Ge)(*Si)(*SiF)SiF, bond to *SiF (a dimer bond)", "2, (*Si)SiF₃, bond to *Si (a back bond)"], "about": "Plane-wave PAW DFT on slabs in the DFT code, with no zero-point terms. A learned potential proposed the structures, r²SCAN+rVV10 converged them, and any other method is a single point on those. For five abstractions of H from silanes and germane by H or Br atoms in the gas, whose measured activation energies are 0.03 to 0.22 eV, r²SCAN+rVV10 and HSE06-D3(BJ) gave no barrier, and CCSD(T) on r²SCAN+rVV10's paths was 67% too low, so all missed our mark. The highest step of one atom's removal didn't predict the measured activation energies of eight whole etches of Si and SiO₂, and missed our mark. Three of those, all by halogens or their atoms, had a stage for which no path to a stable product was found, and the other five were off by 0.8 eV on average (about 80%). RPBE has no dispersion term, so can put a state that dispersion binds, as it does a large adsorbed molecule, far too high. The methods' agreement is therefore also counted without it."}], "members": [{"member": "0, (*Ge)(*Si)(*SiF)SiF, bond to *Ge (a back bond)", "note": "Its radical was led past another atom, on which a free one would probably rest."}, {"member": "0, (*Ge)(*Si)(*SiF)SiF, bond to *SiF (a dimer bond)", "note": "No path was found. One of its states has partly filled levels, and so no true spin state."}, {"member": "1, (*Ge)(*Si)SiF₂, bond to *Ge (a back bond)", "note": "No saddle was found. Its own record lists a doubt. Its path was found by leading the etchant in along one line, and a free one may react elsewhere first.", "r²SCAN+rVV10": 0.0}, {"member": "1, (*Ge)(*Si)SiF₂, bond to *Si (a back bond)", "note": "No saddle was found. Its own record lists a doubt. A search for the etchant's first reaction there has a record of its own. Its path was found by leading the etchant in along one line, and a free one may react elsewhere first.", "r²SCAN+rVV10": 0.0}, {"member": "2, (*Si)SiF₃, bond to *Si (a back bond)", "note": "No saddle was found. Its own record lists a doubt. Earlier steps left its group in a pit, and the value includes the relief of any strain there.", "r²SCAN+rVV10": 0.53, "HSE06-D3(BJ)": 0.43, "rev-vdW-DF2": 0.37, "RPBE": 0.0}]}, {"quantity": "the reaction energy, in eV", "methods_and_checks": [{"for": ["0, (*Ge)(*Si)(*SiF)SiF, bond to *Ge (a back bond)", "1, (*Ge)(*Si)SiF₂, bond to *Ge (a back bond)", "1, (*Ge)(*Si)SiF₂, bond to *Si (a back bond)"], "about": "Plane-wave PAW DFT on slabs in the DFT code, with no zero-point terms. A learned potential proposed the structures, r²SCAN+rVV10 converged them, and any other method is a single point on those. For five abstractions of H from silanes and germane by H or Br atoms in the gas, whose measured activation energies are 0.03 to 0.22 eV, r²SCAN+rVV10 and HSE06-D3(BJ) gave no barrier, and CCSD(T) on r²SCAN+rVV10's paths was 67% too low, so all missed our mark. The highest step of one atom's removal didn't predict the measured activation energies of eight whole etches of Si and SiO₂, and missed our mark. Three of those, all by halogens or their atoms, had a stage for which no path to a stable product was found, and the other five were off by 0.8 eV on average (about 80%). RPBE has no dispersion term, so can put a state that dispersion binds, as it does a large adsorbed molecule, far too high. The methods' agreement is therefore also counted without it. A value “on a cluster” is a hybrid's on the slab, corrected to the named method on a cluster that is cut from it, and so isn't independent of that hybrid's."}, {"for": ["0, (*Ge)(*Si)(*SiF)SiF, bond to *SiF (a dimer bond)", "2, (*Si)SiF₃, bond to *Si (a back bond)"], "about": "Plane-wave PAW DFT on slabs in the DFT code, with no zero-point terms. A learned potential proposed the structures, r²SCAN+rVV10 converged them, and any other method is a single point on those. For five abstractions of H from silanes and germane by H or Br atoms in the gas, whose measured activation energies are 0.03 to 0.22 eV, r²SCAN+rVV10 and HSE06-D3(BJ) gave no barrier, and CCSD(T) on r²SCAN+rVV10's paths was 67% too low, so all missed our mark. The highest step of one atom's removal didn't predict the measured activation energies of eight whole etches of Si and SiO₂, and missed our mark. Three of those, all by halogens or their atoms, had a stage for which no path to a stable product was found, and the other five were off by 0.8 eV on average (about 80%). RPBE has no dispersion term, so can put a state that dispersion binds, as it does a large adsorbed molecule, far too high. The methods' agreement is therefore also counted without it."}], "members": [{"member": "0, (*Ge)(*Si)(*SiF)SiF, bond to *Ge (a back bond)", "note": "Its own record lists a doubt.", "r²SCAN+rVV10": -3.87, "CCSD(T) on a cluster": -3.64, "HSE06-D3(BJ)": -3.58, "rev-vdW-DF2": -4.01, "RPBE": -3.5, "ωB97M-V on a cluster": -3.76}, {"member": "0, (*Ge)(*Si)(*SiF)SiF, bond to *SiF (a dimer bond)", "note": "Its own record lists a doubt. One of its states has partly filled levels, and so no true spin state. It's to the lowest product found. The first search's product gives -3.84 eV in r²SCAN+rVV10.", "r²SCAN+rVV10": -4.07, "HSE06-D3(BJ)": -3.84, "rev-vdW-DF2": -4.14, "RPBE": -3.57}, {"member": "1, (*Ge)(*Si)SiF₂, bond to *Ge (a back bond)", "note": "Its own record lists a doubt.", "r²SCAN+rVV10": -4.23, "CCSD(T) on a cluster": -4.1, "HSE06-D3(BJ)": -3.96, "rev-vdW-DF2": -4.33, "RPBE": -3.93, "ωB97M-V on a cluster": -4.15}, {"member": "1, (*Ge)(*Si)SiF₂, bond to *Si (a back bond)", "note": "Its own record lists a doubt. A search for the etchant's first reaction there has a record of its own.", "r²SCAN+rVV10": -4.1, "CCSD(T) on a cluster": -3.98, "HSE06-D3(BJ)": -3.85, "rev-vdW-DF2": -4.17, "RPBE": -3.78, "ωB97M-V on a cluster": -3.98}, {"member": "2, (*Si)SiF₃, bond to *Si (a back bond)", "note": "Its own record lists a doubt. Earlier steps left its group in a pit, and the value includes the relief of any strain there.", "r²SCAN+rVV10": -4.18, "HSE06-D3(BJ)": -4.11, "rev-vdW-DF2": -4.43, "RPBE": -5.01}], "agreement": {"margin": 0.03, "all methods but CCSD(T) on a cluster and RPBE and ωB97M-V on a cluster": {"on_each_member's_sign": {"agree": 5, "disagree": 0}, "on_each_pair's_order": {"agree": 8, "disagree": 1, "too_close_to_tell": 1}}, "all methods": {"on_each_member's_sign": {"agree": 5, "disagree": 0}, "on_each_pair's_order": {"agree": 8, "disagree": 1, "too_close_to_tell": 1}}, "HSE06-D3(BJ) against r²SCAN+rVV10": {"on_each_member's_sign": {"agree": 5, "disagree": 0}, "on_each_pair's_order": {"agree": 8, "disagree": 1, "too_close_to_tell": 1}, "mean_difference": 0.222, "mean_absolute_difference_as_percent_of_the_mean_size": 5.4, "mean_absolute_difference_in_changes_between_members_as_percent_of_their_mean_size": 57.8}, "rev-vdW-DF2 against r²SCAN+rVV10": {"on_each_member's_sign": {"agree": 5, "disagree": 0}, "on_each_pair's_order": {"agree": 8, "disagree": 1, "too_close_to_tell": 1}, "mean_difference": -0.126, "mean_absolute_difference_as_percent_of_the_mean_size": 3.1, "mean_absolute_difference_in_changes_between_members_as_percent_of_their_mean_size": 51.8}, "RPBE against r²SCAN+rVV10": {"on_each_member's_sign": {"agree": 5, "disagree": 0}, "on_each_pair's_order": {"agree": 8, "disagree": 1, "too_close_to_tell": 1}, "mean_difference": 0.132, "mean_absolute_difference_as_percent_of_the_mean_size": 11.3, "mean_absolute_difference_in_changes_between_members_as_percent_of_their_mean_size": 328.9}, "CCSD(T) on a cluster against r²SCAN+rVV10": {"on_each_member's_sign": {"agree": 3, "disagree": 0}, "on_each_pair's_order": {"agree": 3, "disagree": 0}, "mean_difference": 0.16, "mean_absolute_difference_as_percent_of_the_mean_size": 3.9, "mean_absolute_difference_in_changes_between_members_as_percent_of_their_mean_size": 30.6}, "ωB97M-V on a cluster against r²SCAN+rVV10": {"on_each_member's_sign": {"agree": 3, "disagree": 0}, "on_each_pair's_order": {"agree": 3, "disagree": 0}, "mean_difference": 0.103, "mean_absolute_difference_as_percent_of_the_mean_size": 2.5, "mean_absolute_difference_in_changes_between_members_as_percent_of_their_mean_size": 11.1}}}]}